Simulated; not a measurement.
{"formula": "Ag2V3SbS6", "space_group": "Amm2", "property": "Mössbauer parameters", "of": {"nucleus": "121Sb"}, "method": {"name": "r²SCAN", "program": "dft", "known_error": "In our tests its isomer shifts missed 16 measured ones by 0.5 mm/s on average, and its quadrupole couplings missed 83 measured ones of various elements, three of them Sb's, by 10% in the median."}, "notes": ["The parameters are for atoms at rest. Velocities are for the γ ray of 37.13 keV. The coupling is eQVzz, for the ground level's tabulated quadrupole moment Q of −543 mb (Stone, IAEA, INDC(NDS)-0833, 2021).", "The hyperfine field rests on the calculated magnetic order, leaves out its orbital and dipolar parts, and isn't given as a value. At Sb in Pd₂MnSb it was 15% too large (Phys. Rev. C 13, OSTI 7362589).", "The isomer shift is against InSb, from the density at the nucleus by a straight line that is fitted to the measured shifts of 16 sites. In our tests that line put InSb itself at +0.47 mm/s, and not at zero. How well it ranks similar crystals hasn't been tested.", "Spin–orbit coupling is left out, which can move the gradients at and beside Sb. In our tests it moved some heavy elements' by next to nothing, and Bi's in Bi₂Se₃ by over half.", "The gradients are those of the magnetic state, whose order, uneven filling of the orbitals or slight distortion can give a site a gradient or an asymmetry that the structure's symmetry forbids.", "The remaining notes are on the crystal's structure and ground state.", "Without a U, r²SCAN can turn an insulating sulfide or selenide with moments into a metal, as r²SCAN did GaV₄S₈ in our tests, though most such metals had no gap in HSE06 either."], "caution": "The crystal's structure or ground state is in some doubt; see the notes after the results.", "values": {"sites": {"Sb": {"isomer_shift_mm_per_s": -2.57, "quadrupole_coupling_mm_per_s": -20.52, "Vzz_1e21_V_per_m2": 46.8, "asymmetry": 0.01, "Vzz_axis": "along a (towards a neighbouring S)", "contact_hyperfine_field_T": null}}}, "structure": {"cell": {"a": 8.123, "b": 9.507, "c": 5.522}, "sites": [["Ag", "4d", 0, 0.1731, 0], ["V", "2b", 0.5, 0, 0.1184], ["V", "4e", 0.5, 0.1697, 0.6291], ["Sb", "2a", 0, 0, 0.4547], ["S", "4c", 0.3274, 0, 0.4576], ["S", "8f", 0.3189, 0.1669, 0.9601]], "relaxed_in": "r²SCAN", "starting_structure": "a calculated one, made by putting other elements into a structure from the Materials Project or the Crystallography Open Database and relaxing it with the learned potential PET-OMat"}, "ground_state": {"method": "r²SCAN", "program": "dft", "energy_above_hull_meV_per_atom": 57, "magnetic_order": "antiferromagnetic", "kind_of_order_is_decided_in_this_method": false}, "notes_on_the_results": {"notes": ["At Sb the calculation gives a contact hyperfine field of size 1.7 T.", "By Löwdin's projections, Sb's valence shell holds 1.83 s and 3.42 p electrons, of which the p orbital along the axis of Vzz holds 0.70 electrons, and the two across it 1.36 each on average. These counts move charge from anions to cations, so they compare only between sites with like neighbours, and to about 0.03 electron. In our tests such counts followed large changes of a gradient, but not always those of about 10%. In a few test crystals an s electron was worth about −19 mm/s of shift, and a p electron +1.", "The remaining notes are on the crystal's structure and ground state.", "The crystal's relaxation began in space group P-62m with 12 atoms in the primitive cell, and didn't keep that symmetry.", "The magnetic order is undecided, since the lowest states are too close to rank with confidence. DFT often gives a metal weak moments that the real one lacks, so this one's may not be real."]}, "run_times": {"this_property": ["r²SCAN single point with electric field gradients, 2 runs (24 atoms, spin-polarised): 3.6 min (210 k-points) and 6.5 min (450 k-points) on 16 vCPUs (AMD EPYC).", "r²SCAN single point (24 atoms, 300 k-points, spin-polarised): 6.3 min on 16 vCPUs (AMD EPYC).", "Together these used 4.4 vCPU-hours."]}}